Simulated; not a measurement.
{"formula": "Sr3Sc2TeO9", "space_group": "P-3m1", "property": "quasiparticle band gap", "method": {"name": "G₀W₀ from r²SCAN, without phonons or spin–orbit coupling, but for the values that name the coupling", "program": "dft", "known_error": "In our tests on 25 oxides such as SnO₂, CaO and LaAlO₃, G₀W₀ from r²SCAN missed 12 measured band gaps by 0.4 eV on average, either way, and lay 0.3 above 13 edges of absorption."}, "notes": ["For the gap with spin–orbit coupling, each band edge is moved as the coupling moves it in r²SCAN.", "Excitons absorb light below this gap: by some tens of meV in a covalent semiconductor, by up to several tenths of an eV in an oxide, and by 1 to 4 eV where molecular ions or separate groups, such as NO₂⁻ or VO₄³⁻, hold them.", "The DFT code gives the quasiparticle levels, and our own scripts extrapolate them in plane waves and k-points and interpolate them onto a denser mesh of k-points.", "Coordinates of k are in the reciprocal axes of the conventional cell."], "values": {"band_gap_eV": 5.83, "gap_type": "indirect, but nearly direct", "valence_top_at": "A", "conduction_bottom_at": "Γ", "least_direct_gap_eV": 5.89, "least_direct_gap_at": "Γ", "numerical_error_eV": 0.06, "quasiparticle_weight_at_valence_top": 0.77, "quasiparticle_weight_at_conduction_bottom": 0.82, "gap_between_the_same_states_in_r²SCAN_eV": 4.12, "gap_between_the_same_states_with_bare_exchange_eV": 13.8, "band_gap_with_spin_orbit_eV": 5.84, "least_direct_gap_with_spin_orbit_eV": 5.89}, "structure": {"cell": {"a": 5.71, "c": 7.01}, "sites": [["Sr", "1a", 0, 0, 0], ["Sr", "2d", "1/3", "2/3", 0.3109], ["Sc", "2d", "1/3", "2/3", 0.8385], ["Te", "1b", 0, 0, 0.5], ["O", "3e", 0.5, 0, 0], ["O", "6i", 0.1582, 0.8418, 0.6572]], "relaxed_in": "r²SCAN", "starting_structure": "a guess, made by putting other elements into another crystal's structure, and relaxing or resizing it with learned potentials"}, "ground_state": {"method": "r²SCAN", "program": "dft", "energy_above_hull_meV_per_atom": 0, "band_gap_eV": 4.13, "band_gap_with_spin_orbit_eV": 4.13, "magnetic_order": "none"}, "notes_on_the_results": {"notes": ["Other k-points, in another valley or along a flat band, lie so near an edge in energy that whether the gap is direct is too close to tell. Taken at face value, the valence band is 0.03 eV lower at a point near k = (0, 0, 0.21) than at A.", "On 36 k-points, with the screening and the empty bands cut off at 100 eV, G₀W₀'s gap is an unconverged 5.73 eV. Extrapolating the mesh, from 18 and 36 points, changes that by −0.01 eV. Extrapolating the basis, by runs with harder PAW files and cutoffs of up to 260 eV on a coarser mesh, and by a remainder that is fitted to higher cutoffs in small cells, changes it by +0.12 eV. The numerical error is about ±0.06 eV, mostly from the basis.", "Spin–orbit coupling changes r²SCAN's gap by under 0.02 eV."]}, "run_times": {"this_property": ["G₀W₀@r²SCAN quasiparticle energies with their ground state, 4 runs (15 atoms): from 21 s (6 k-points, 511 bands, 100 eV screening cutoff) to 1.7 min (6 k-points, 1,014 bands, 165 eV screening cutoff) on 4 vCPUs (Intel Xeon), summing to 3.2 min.", "G₀W₀@r²SCAN quasiparticle energies with their ground state, 2 runs (15 atoms): 20 s (36 k-points, 511 bands, 100 eV screening cutoff) and 49 s (6 k-points, 1,946 bands, 260 eV screening cutoff) on 16 vCPUs (Intel Xeon).", "r²SCAN single point with band energies (15 atoms, 4×4×4 k-mesh, bands at 7 k-points): 15 s on 4 vCPUs (Intel Xeon).", "r²SCAN+SOC single point with band energies (15 atoms, 4×4×4 k-mesh, with a search for the band edges over many further k-points): 13 s on 16 vCPUs (Intel Xeon).", "Together these used 36 vCPU-minutes."]}}